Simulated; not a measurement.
{"formula": "CdMnPtO6", "space_group": "P-31c", "property": "band gap", "method": {"name": "HSE06, without phonons or spin–orbit coupling", "program": "dft", "known_error": "In our tests on 44 magnetic insulators of 3d metals, HSE06 missed the measured gap, mostly an edge of absorption, by 0.7 eV on average, and was usually too wide."}, "notes": ["The least direct gap is taken within one spin.", "HSE06's band edges were sought on its k-mesh, at points where the ground state's bands lie at or near their edges, and where its own levels pointed to a narrower gap. So a place that symmetry doesn't fix is usually taken from those bands, and is only rough.", "HSE06 with spin–orbit coupling isn't set up here for magnets.", "Spin–orbit coupling, which is left out, may change this gap.", "Coordinates of k are in the reciprocal axes of the conventional cell.", "The remaining notes are on the crystal's structure and ground state.", "Without a U, r²SCAN can turn an insulating oxide or halide with moments into a metal.", "The magnetic orders were compared without spin–orbit coupling, which is strong on Pt, and can change which is lowest.", "r²SCAN can give a metal moments that are too large, or that the real one lacks, and can choose the wrong order."], "caution": "Some of these results are doubtful; see the notes after them.", "values": {"band_gap_eV": 0.23, "gap_type": "indirect", "valence_top_at": "Γ", "conduction_bottom_at": "near k = (0.31, 0, 0)", "least_direct_gap_eV": 0.33, "least_direct_gap_at": "Γ", "band_gap_with_spin_orbit_eV": null}, "structure": {"cell": {"a": 5.059, "c": 9.448}, "sites": [["Cd", "2b", 0, 0, 0], ["Mn", "2c", "1/3", "2/3", 0.25], ["Pt", "2d", "2/3", "1/3", 0.25], ["O", "12i", 0.0109, 0.3727, 0.14]], "relaxed_in": "r²SCAN", "starting_structure": "a calculated one from the Alexandria database"}, "ground_state": {"method": "r²SCAN", "program": "dft", "energy_above_hull_meV_per_atom": 119, "band_gap_eV": 0.0, "band_gap_with_spin_orbit_eV": 0.0, "magnetic_order": "ferrimagnetic", "kind_of_order_is_decided_in_this_method": false}, "notes_on_the_results": {"notes": ["Both edges belong to the majority spin.", "HSE06 can hold up moments and open a false gap in a compound of a 4d or 5d metal that is really a metal, as many ruthenates and molybdates are.", "The remaining notes are on the crystal's structure and ground state.", "The magnetic order is undecided, since the lowest states are too close to rank with confidence.", "The Mn and Pt ions lie on a symmetry axis and, by a rough count from the net moment, may have their d level partly filled, and no run started from a Jahn–Teller distortion that alternates from ion to ion. So r²SCAN could have missed a gap that needs such a distortion, or an order of the orbitals or charges.", "Spin–orbit coupling takes the ground state's density of states at the Fermi level from 0.32 to 0.41 per eV per atom."]}, "run_times": {"this_property": ["HSE06 single point with band energies, 4 runs (18 atoms, 75 k-points, spin-polarised): from 97 s (bands at 3 k-points) to 2.3 min (bands at 10 k-points) on 16 vCPUs (Intel Xeon), summing to 7.6 min.", "PBEsol+U single point, 7 runs (18 atoms, 18 k-points, spin-polarised): 10 to 17 s each on 4 vCPUs (Intel Xeon), summing to 94 s.", "PBEsol+U search for the lowest filling of the orbitals (18 atoms, 18 k-points, spin-polarised, light settings): 13 s on 4 vCPUs (Intel Xeon).", "Together these used 2.1 vCPU-hours."]}}